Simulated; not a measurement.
{"formula": "Cs2AgHgCl5", "space_group": "Cmc2_1", "property": "orbital make-up of the electronic states", "method": {"name": "r²SCAN+rVV10, with Löwdin's projections of the states", "program": "our DFT code", "known_error": "In our tests on 61 crystals, our DFT code and VASP agreed within 0.05 eV on a centre and 1 point on a share nine times in ten, but another choice of orbitals often changes a share by 10 to 60% of itself, and typically moves a centre by 0.1 eV, or by 0.3 for an early metal's d and 0.7 for a metal's p."}, "notes": ["Our DFT code projects the states on free atoms' orbitals, made orthogonal by Löwdin's method, and our own script averages over energy, so counts and shares are approximate.", "A shell's centre is the mean energy of the middle 80% of its filled states, over all its element's atoms, and its marks are the means around their 10% and 90% points. Its count includes its share of the bonds, so a formally empty shell has one too.", "Energies are from the valence-band top, and states are counted down to −12 eV, or −17 for Cs 5p, Hg 5d and Cl 3p. A shell may have gaps between its marks, so its centre is a mean and needn't be a level. Weight in a distant band can pull a mark far out, and the centre too.", "The shares of the highest filled and the lowest empty state are means over any states that are degenerate with them. Those within 0.3 eV can differ, since a flatter band nearby can outweigh that state.", "The empty d shell of Cs isn't projected on, so the other atoms' shares take in part of that weight.", "These states are calculated without spin–orbit coupling, which would split Cs 5p and Hg 5d.", "The remaining notes are on the crystal's structure and ground state.", "r²SCAN+rVV10 puts Cu's and Ag's filled d levels too high, so such a compound's gap is typically 1 to 2 eV too narrow, and can close."], "caution": "Some of these results are doubtful; see the notes after them.", "values": {"filled_shells": {"Cs 5p": {"electrons_per_atom": 6.0, "centre_eV": -6.74, "lower_mark_eV": -7.0, "upper_mark_eV": -6.1}, "Ag 4d": {"electrons_per_atom": 9.9, "centre_eV": -1.63, "lower_mark_eV": -3.2, "upper_mark_eV": -0.3}, "Hg 5d": {"electrons_per_atom": 10.0, "centre_eV": -5.72, "lower_mark_eV": -6.2, "upper_mark_eV": -4.2}, "Cl 3p": {"electrons_per_atom": 5.7, "centre_eV": -2.02, "lower_mark_eV": -4.0, "upper_mark_eV": -0.7}}, "shares_within_0.3_eV_of_the_valence_band_top_percent": {"Ag 4d": 49, "Cl 3p": 48, "the rest": 3}, "shares_within_0.3_eV_of_the_conduction_band_bottom_percent": {"Cl 3p": 29, "Hg 5d": 1, "the rest": 70}, "shares_of_the_highest_filled_state_percent": {"Cl 3p": 50, "Ag 4d": 49, "the rest": 1}, "shares_of_the_lowest_empty_state_percent": {"Cl 3p": 25, "Hg 5d": 1, "Ag 4d": 1, "the rest": 74}}, "structure": {"cell": {"a": 4.335, "b": 19.416, "c": 13.459}, "sites": [["Cs", "4a", 0, 0.1149, 0], ["Cs", "4a", 0, 0.1348, 0.3902], ["Ag", "4a", 0, 0.4431, 0.256], ["Hg", "4a", 0, 0.21, 0.6788], ["Cl", "4a", 0, 0.0773, 0.655], ["Cl", "4a", 0, 0.2868, 0.0505], ["Cl", "4a", 0, 0.3082, 0.3178], ["Cl", "4a", 0, 0.3385, 0.6936], ["Cl", "4a", 0, 0.4952, 0.9162]], "relaxed_in": "r²SCAN+rVV10", "starting_structure": "a calculated one from the Alexandria database"}, "ground_state": {"method": "r²SCAN+rVV10", "program": "our DFT code", "energy_above_hull_meV_per_atom": 39, "magnetic_order": "none"}, "notes_on_the_results": {"notes": ["The highest energy at which Cs 5p holds most of the states is −6.35 eV, and the next band begins 0.15 eV above that.", "The rest of the states lies in shells that aren't named, such as most elements' outer s, or in no orbital, as between the atoms. At the conduction-band bottom it is so large that the named shells are a poor description. Most metals' empty p shells aren't projected on, so their neighbours' counts and shares take in part of that weight."]}, "run_times": {"this_property": ["Our DFT code, r²SCAN+rVV10 single point with density of states (18 atoms, 108 k-points, 845-point k-mesh for the density of states): 3.8 min on 16 vCPUs (Intel Xeon)."]}}